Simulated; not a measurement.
{"formula": "K2NaMnBr5", "space_group": "Cmc2_1", "property": "magnetic ground state among collinear orders", "method": {"name": "r²SCAN+U+rVV10 (U = 1.7 eV on Mn)", "program": "dft", "known_error": "On oxides and halides with a U in our tests, it told rightly whether a magnet has a net moment or is an antiferromagnet in 158 of 184, missed measured ordered moments by 0.3 μB on average, and gave an order to 10 of 11 that really have none. Its competing phases and elements may have used any of our builds. Put on one zero, their energies agreed within 0.13 meV per atom in nine of ten, but about one magnetic run in fifty ended in another state."}, "notes": ["The moments are spins alone, and a site's is that within a sphere whose radius is about 0.4 of its atom's shortest bond.", "In our tests on five chlorides and bromides, the gap in r²SCAN with a U was up to 1.5 eV too narrow."], "caution": "Some of these results are doubtful; see the notes after them.", "values": {"magnetic_order": "antiferromagnetic", "kind_of_order_is_decided_in_this_method": true, "net_moment_μB_per_formula_unit": 0.0, "site_moments_μB": {"Mn": [4.45, -4.45]}, "list_of_orders": [{"order": "the ground state's order (spins opposed in all of the Mn–Mn pairs at 4.32 Å, none at 6.91 Å and half at 9.30 Å)", "energy_meV_per_magnetic_atom": -11.3}, {"order": "spins opposed in all of the Mn–Mn pairs at 4.32 Å, half at 6.91 Å and half at 9.30 Å", "energy_meV_per_magnetic_atom": -11.2}, {"order": "spins opposed in all of the Mn–Mn pairs at 4.32 Å, all at 6.91 Å and half at 9.30 Å", "energy_meV_per_magnetic_atom": -11.0}, {"order": "spins opposed in none of the Mn–Mn pairs at 4.32 Å, all at 6.91 Å and all at 9.30 Å", "energy_meV_per_magnetic_atom": -0.3}, {"order": "parallel spins", "energy_meV_per_magnetic_atom": 0}]}, "structure": {"cell": {"a": 4.324, "b": 18.082, "c": 13.677}, "sites": [["K", "4a", 0, 0.1103, 0], ["K", "4a", 0, 0.151, 0.3781], ["Na", "4a", 0, 0.2127, 0.6686], ["Mn", "4a", 0, 0.4734, 0.2458], ["Br", "4a", 0, 0.0474, 0.6454], ["Br", "4a", 0, 0.2828, 0.0295], ["Br", "4a", 0, 0.3306, 0.3109], ["Br", "4a", 0, 0.3785, 0.6906], ["Br", "4a", 0, 0.5147, 0.4217]], "relaxed_in": "r²SCAN+U+rVV10 (U = 1.7 eV on Mn)", "starting_structure": "a calculated one from the Alexandria database"}, "ground_state": {"method": "r²SCAN+U+rVV10", "program": "dft", "energy_above_hull_meV_per_atom": 29}, "notes_on_the_results": {"notes": ["By their coarse meshes of k-points, the list's energies can be several meV off.", "The crystal's relaxation moved far from the starting structure.", "Spins are opposed in all of the Mn–Mn pairs at 4.32 Å. The spins form alternating (110) layers, 4.2 Å apart.", "This is the lowest state found from 14 collinear starts. The list's distances and energies, per Mn, are from rougher runs with fewer k-points, on the structure relaxed from parallel spins. With the full k-points, and relaxed only where that promised a gain, this state lies 11.3 meV per Mn below parallel spins. Relaxing this order promised next to no gain, so its structure is the one to which the parallel start relaxed. The list leaves out further states, from −0.2 up."]}}